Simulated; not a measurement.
{"material": "amorphous SiO₂/largely crystalline HfO₂ with an oxide layer of 75% Te and 25% Zr", "family": "dipole layers between amorphous silica and largely crystalline hafnia", "design": {"dopant": "Te", "codopant": "Zr", "share": 25}, "added_cations_1e14_per_cm2": {"Te": 5.44, "Zr": 1.81}, "method": "Learned potentials made this structure. NEP89 quenched the two films, and PET-MAD relaxed them, and then, with every mass set to 25 u, melted the middle of the stack at 5000 K, held it at 3200 K for 4.5 ps, cooled it to 1400 K in 9 ps and then to 100 K, and relaxed it. r²SCAN at 500 eV (PAW, Γ point, dipole correction) then relaxed it for up to 12 steps, towards 0.12 eV/Å. Atoms tagged 0 stayed where the potentials put them, and those tagged 2 moved as one body. The undoped stacks' and crystalline oxides' values were calculated beforehand in the DFT code, with the same PAW files. A threshold shift is the vacuum step of a blank, which is the same stack with a layer of HfO₂, less this stack's.", "check_against_measurements": "This method missed its check: for six elements, differences between mean shifts were 0.32 V off, where 0.25 was allowed and predicting no change gives 0.44. That supports a large change's direction, and not its size. The other quantities are unchecked. No measured shift was compared for Te. No measured shift was compared for Zr.", "limits": "There is no silicon channel, gate metal or fixed charge, and the layer was put at the interface by hand. The potentials have no explicit long-range electrostatics. PET-MAD's energies favour large dipoles more than r²SCAN's do, so it probably exaggerates differences between layers. The slab's free faces can set its gap. The melt's height is fixed by an assumed volume for each oxide, which the added thickness mostly repeats.", "note": "This is one small glass. Its step scatters from glass to glass by 0.6 to 1.2 V, depending on the layer, so only the mean of many is a prediction. A state's shares are as the DFT code divides it among the atoms, and another division would give other shares.", "zero_of_the_shifts": "The blank only adds HfO₂ to HfO₂, which should shift nothing, yet its vacuum step lies 0.26 ± 0.05 V from that of the stack with no layer, for an unknown cause. So the zero of these shifts is unsure by about that much, and those from the blank were mostly more negative than the measured ones.", "threshold_shift_of_all_cells_V": {"mean": -0.697, "standard_error": 0.067, "cells": 126, "mean_from_the_stack_with_no_layer": -0.439}, "r2SCAN": {"vacuum_step_hafnia_less_silica_eV": -1.062, "slab_gap_eV": 3.27, "highest_filled_state_shares": {"O": 0.73, "Si": 0.0, "Hf": 0.05, "Te": 0.21, "Zr": 0.0}, "lowest_empty_state_shares": {"O": 0.43, "Si": 0.0, "Hf": 0.06, "Te": 0.47, "Zr": 0.03}, "threshold_shift_V": -0.53, "largest_force_left_eV_per_angstrom": 0.085, "dopants": {"Te": {"effective_coordination_number": 3.45, "oxygen_bond_angstrom": 1.934, "share_of_its_oxygens_on_Si": 0.23, "share_of_its_oxygens_on_Hf": 0.68}, "Zr": {"effective_coordination_number": 5.23, "oxygen_bond_angstrom": 2.064, "share_of_its_oxygens_on_Si": 0.45, "share_of_its_oxygens_on_Hf": 0.45}}, "Si_O_Si_bridges": 41, "oxygens_on_one_Si": 14, "O_O_bonds": 0}, "structure_from_the_learned_potentials": {"cell_angstrom": [10.5, 10.5, 30.0], "elements": "O O O Si O Si O Si O O O Si Si O Si O Si O O Si O O O Si Si O O O Si Si O Si O Si O Si O Si O Si O O Si O Si O O O O Si O O O O O O O O O O Si O Si O Si O O O O O Si O O O O O Hf O Hf Hf Hf Hf O O O O Hf O O Hf O O Hf O O Hf O O Hf O O O Hf O O O O Hf O Hf Hf O O O Hf O Hf O Hf O Hf O O Hf O O O O O O O O O O Hf Hf O Hf O Hf O O Hf O O O O Te O Te Te Zr Te O Te Zr O O O O O O O O O O O Te", "tags": "000101100101110000010110110111000110101010011011010010101100001101010001111121112211212122222212221121112121221222111212111222212112112122122112111111111111111111111111", "positions_angstrom": [[5.747, 2.725, 7.72], [1.735, 3.892, 5.751], [0.318, 4.396, 7.898], [6.339, 3.004, 9.205], [6.294, 5.914, 7.58], [4.041, 10.38, 14.237], [2.79, 4.132, 9.335], [0.259, 4.372, 6.27], [9.318, 0.576, 5.489], [6.901, 6.436, 10.012], [5.131, 6.697, 5.484], [9.69, 7.719, 11.025], [1.305, 4.735, 9.14], [1.728, 8.909, 16.913], [8.843, 1.992, 6.15], [10.344, 5.91, 5.867], [7.461, 5.685, 8.682], [9.013, 8.357, 6.129], [1.593, 8.544, 7.853], [6.935, 7.943, 10.696], [6.5, 4.325, 5.529], [5.73, 8.828, 9.938], [9.805, 8.152, 12.555], [5.953, 2.95, 6.131], [1.688, 7.901, 9.328], [3.35, 4.732, 11.779], [3.918, 0.04, 8.716], [0.568, 4.028, 10.378], [10.058, 4.562, 11.501], [4.342, 8.942, 9.098], [9.634, 3.344, 5.66], [9.035, 6.769, 6.331], [1.346, 0.962, 8.522], [0.265, 9.578, 16.291], [5.45, 0.303, 13.531], [6.416, 5.857, 5.95], [0.501, 8.344, 10.3], [2.049, 9.017, 6.371], [7.176, 1.837, 9.931], [10.226, 0.905, 8.552], [3.898, 8.937, 14.946], [4.352, 7.884, 7.823], [3.193, 3.701, 6.479], [1.545, 6.314, 9.194], [3.589, 3.597, 10.627], [0.735, 9.336, 5.513], [3.082, 8.407, 9.999], [6.954, 2.18, 14.573], [9.304, 1.963, 7.718], [6.992, 0.825, 13.638], [8.743, 6.346, 7.904], [9.842, 10.011, 7.826], [8.922, 3.377, 11.526], [4.4, 3.028, 5.566], [8.449, 8.406, 10.231], [3.531, 5.275, 6.96], [5.137, 3.469, 10.19], [3.028, 10.311, 12.92], [7.236, 1.981, 5.814], [2.794, 10.474, 6.478], [9.833, 9.723, 6.226], [7.792, 6.409, 5.376], [8.443, 1.887, 10.96], [7.83, 1.12, 12.258], [3.943, 6.858, 6.586], [9.703, 1.154, 10.131], [7.516, 4.09, 8.999], [7.505, 6.858, 15.018], [2.828, 7.73, 5.773], [3.059, 2.506, 7.601], [2.815, 0.906, 7.831], [6.993, 8.025, 12.302], [9.322, 0.186, 20.387], [0.321, 2.689, 18.953], [0.351, 7.965, 19.071], [10.022, 8.602, 15.244], [0.435, 5.585, 24.194], [2.489, 2.597, 17.168], [9.168, 3.923, 18.966], [0.459, 1.478, 20.533], [2.186, 8.249, 23.089], [7.434, 5.586, 24.194], [9.767, 9.81, 17.553], [1.083, 1.767, 13.248], [7.435, 6.838, 22.61], [1.663, 0.172, 19.785], [9.184, 8.249, 23.092], [0.758, 5.109, 18.265], [7.432, 4.114, 22.806], [5.681, 2.998, 23.096], [0.433, 9.364, 22.806], [9.183, 4.438, 24.621], [7.436, 0.333, 24.2], [7.432, 1.587, 22.618], [0.666, 0.552, 15.745], [0.434, 0.332, 24.2], [5.689, 9.686, 24.621], [2.184, 4.436, 24.624], [1.679, 2.192, 15.322], [1.994, 2.812, 20.926], [7.437, 9.366, 22.803], [5.512, 8.026, 20.648], [7.453, 6.402, 20.476], [0.579, 3.857, 15.568], [5.679, 1.63, 24.572], [7.677, 2.381, 18.81], [2.182, 6.878, 24.562], [0.461, 6.616, 20.533], [5.684, 6.881, 24.564], [3.933, 5.585, 24.192], [5.62, 3.858, 19.308], [3.931, 4.112, 22.804], [9.182, 9.684, 24.624], [9.186, 1.628, 24.572], [2.14, 9.002, 18.994], [9.359, 5.396, 20.398], [3.415, 7.579, 16.329], [2.181, 1.626, 24.575], [8.961, 9.084, 19.191], [5.681, 4.44, 24.618], [2.299, 3.652, 19.108], [5.595, 5.459, 20.752], [3.61, 7.55, 18.559], [2.182, 2.995, 23.099], [0.434, 6.837, 22.609], [3.934, 6.838, 22.608], [2.186, 9.683, 24.619], [0.483, 4.715, 12.862], [9.186, 6.879, 24.566], [6.068, 2.81, 20.948], [2.271, 7.978, 20.864], [0.434, 1.585, 22.617], [2.069, 5.399, 20.489], [3.95, 4.945, 18.901], [9.182, 2.997, 23.098], [3.844, 6.457, 20.4], [3.931, 1.586, 22.617], [5.687, 8.249, 23.09], [7.316, 4.919, 19.063], [3.936, 0.333, 24.199], [3.939, 9.365, 22.805], [9.102, 7.903, 20.978], [5.678, 8.824, 18.789], [0.434, 4.112, 22.807], [9.013, 2.672, 20.946], [2.049, 6.219, 15.912], [3.106, 2.127, 11.168], [2.351, 5.1, 13.406], [7.142, 10.077, 19.006], [7.24, 2.003, 16.514], [7.501, 1.373, 20.526], [4.181, 1.404, 17.408], [6.341, 6.207, 16.316], [4.076, 2.418, 19.118], [0.145, 5.454, 16.459], [8.41, 8.357, 13.945], [4.673, 6.1, 15.451], [7.82, 10.167, 14.383], [6.011, 0.594, 16.702], [2.896, 3.545, 14.188], [9.574, 6.051, 11.029], [8.994, 4.423, 17.068], [5.618, 7.892, 16.951], [4.05, 10.077, 18.358], [5.76, 3.113, 17.131], [3.514, 1.024, 15.306], [7.517, 7.587, 18.862], [1.849, 0.84, 11.871]]}, "structure_after_r2SCAN": {"cell_angstrom": [10.5, 10.5, 30.0], "elements": "O O O Si O Si O Si O O O Si Si O Si O Si O O Si O O O Si Si O O O Si Si O Si O Si O Si O Si O Si O O Si O Si O O O O Si O O O O O O O O O O Si O Si O Si O O O O O Si O O O O O Hf O Hf Hf Hf Hf O O O O Hf O O Hf O O Hf O O Hf O O Hf O O O Hf O O O O Hf O Hf Hf O O O Hf O Hf O Hf O Hf O O Hf O O O O O O O O O O Hf Hf O Hf O Hf O O Hf O O O O Te O Te Te Zr Te O Te Zr O O O O O O O O O O O Te", "tags": "000101100101110000010110110111000110101010011011010010101100001101010001111121112211212122222212221121112121221222111212111222212112112122122112111111111111111111111111", "positions_angstrom": [[5.747, 2.725, 7.72], [1.735, 3.892, 5.751], [0.318, 4.396, 7.898], [6.346, 3.0, 9.195], [6.294, 5.914, 7.58], [3.869, 10.26, 13.94], [2.793, 4.133, 9.314], [0.259, 4.372, 6.27], [9.318, 0.576, 5.489], [6.846, 6.427, 9.986], [5.131, 6.697, 5.484], [9.621, 7.668, 10.963], [1.305, 4.723, 9.146], [1.513, 8.749, 16.594], [8.843, 1.992, 6.15], [10.344, 5.91, 5.867], [7.461, 5.685, 8.682], [9.013, 8.357, 6.129], [1.593, 8.544, 7.853], [6.873, 7.944, 10.614], [6.5, 4.325, 5.529], [5.705, 8.853, 9.882], [9.658, 8.069, 12.504], [5.953, 2.95, 6.131], [1.661, 7.887, 9.325], [3.366, 4.619, 11.785], [3.918, 0.04, 8.716], [0.572, 4.012, 10.384], [10.019, 4.548, 11.474], [4.307, 8.945, 9.081], [9.634, 3.344, 5.66], [9.035, 6.769, 6.331], [1.346, 0.962, 8.522], [0.062, 9.461, 16.038], [5.296, 0.136, 13.234], [6.416, 5.857, 5.95], [0.452, 8.312, 10.283], [2.049, 9.017, 6.371], [7.191, 1.806, 9.859], [10.226, 0.905, 8.552], [3.688, 8.826, 14.664], [4.352, 7.884, 7.823], [3.193, 3.701, 6.479], [1.543, 6.304, 9.181], [3.598, 3.566, 10.596], [0.735, 9.336, 5.513], [3.051, 8.411, 9.988], [6.664, 2.054, 14.346], [9.304, 1.963, 7.718], [6.818, 0.692, 13.433], [8.743, 6.346, 7.904], [9.842, 10.011, 7.826], [8.896, 3.338, 11.497], [4.4, 3.028, 5.566], [8.393, 8.387, 10.17], [3.531, 5.275, 6.96], [5.155, 3.452, 10.179], [2.866, 10.201, 12.627], [7.236, 1.981, 5.814], [2.794, 10.474, 6.478], [9.833, 9.723, 6.226], [7.792, 6.409, 5.376], [8.427, 1.857, 10.921], [7.778, 1.019, 12.152], [3.943, 6.858, 6.586], [9.709, 1.132, 10.119], [7.516, 4.09, 8.999], [7.281, 6.647, 14.776], [2.828, 7.73, 5.773], [3.059, 2.506, 7.601], [2.815, 0.906, 7.831], [6.856, 8.023, 12.213], [8.984, -0.046, 20.093], [-0.011, 2.493, 18.608], [0.066, 7.743, 18.697], [9.738, 8.396, 15.158], [0.118, 5.35, 23.828], [2.174, 2.342, 16.877], [8.833, 3.708, 18.631], [0.132, 1.26, 20.173], [1.869, 8.014, 22.723], [7.117, 5.35, 23.828], [9.657, 9.797, 17.345], [0.989, 1.752, 12.902], [7.119, 6.602, 22.244], [1.357, -0.045, 19.474], [8.867, 8.013, 22.726], [0.437, 4.921, 17.876], [7.116, 3.878, 22.44], [5.364, 2.763, 22.73], [0.117, 9.129, 22.44], [8.866, 4.202, 24.255], [7.119, 0.098, 23.834], [7.115, 1.352, 22.252], [0.479, 0.344, 15.322], [0.118, 0.097, 23.834], [5.372, 9.451, 24.255], [1.867, 4.2, 24.257], [1.444, 2.057, 14.98], [1.67, 2.582, 20.558], [7.12, 9.131, 22.436], [5.258, 7.791, 20.257], [7.129, 6.201, 20.106], [0.181, 3.551, 15.344], [5.362, 1.394, 24.206], [7.367, 2.156, 18.504], [1.866, 6.642, 24.195], [0.149, 6.392, 20.165], [5.367, 6.645, 24.198], [3.616, 5.35, 23.826], [5.3, 3.63, 18.97], [3.614, 3.877, 22.438], [8.865, 9.449, 24.258], [8.869, 1.392, 24.206], [1.859, 8.796, 18.685], [9.046, 5.171, 20.035], [3.132, 7.443, 15.992], [1.865, 1.39, 24.208], [8.71, 8.889, 18.837], [5.365, 4.204, 24.252], [1.982, 3.427, 18.755], [5.272, 5.232, 20.393], [3.305, 7.322, 18.191], [1.865, 2.76, 22.732], [0.117, 6.602, 22.242], [3.618, 6.603, 22.242], [1.87, 9.448, 24.253], [0.38, 4.812, 12.842], [8.87, 6.643, 24.2], [5.764, 2.572, 20.596], [1.966, 7.75, 20.506], [0.117, 1.35, 22.25], [1.752, 5.18, 20.114], [3.638, 4.721, 18.53], [8.865, 2.762, 22.731], [3.532, 6.227, 20.027], [3.614, 1.351, 22.25], [5.37, 8.014, 22.723], [6.988, 4.703, 18.715], [3.62, 0.097, 23.833], [3.622, 9.13, 22.439], [8.801, 7.678, 20.602], [5.439, 8.614, 18.409], [0.117, 3.877, 22.44], [8.683, 2.44, 20.59], [1.79, 6.064, 15.445], [3.123, 2.048, 11.017], [2.304, 5.188, 13.353], [6.91, 9.857, 18.538], [6.934, 1.673, 16.244], [7.172, 1.133, 20.2], [3.879, 1.179, 17.099], [6.006, 5.942, 15.914], [3.765, 2.196, 18.8], [-0.243, 5.196, 16.098], [8.196, 8.244, 13.829], [4.386, 5.978, 14.97], [7.625, 10.087, 14.287], [5.671, 0.299, 16.347], [2.651, 3.588, 14.148], [9.501, 6.004, 10.902], [8.628, 4.3, 16.738], [5.331, 7.604, 16.613], [3.772, 9.843, 18.044], [5.467, 2.805, 16.837], [3.316, 0.926, 14.963], [7.268, 7.367, 18.478], [1.786, 0.798, 11.568]]}, "run_times": ["melt and quench of 2 cells with the learned potential PET-MAD, 64 runs (168 atoms): 2,189 to 7,628 s each on 4 vCPUs (AMD EPYC, Intel Xeon).", "r²SCAN relaxation, 128 runs (168 atoms): 124 to 956 s each on 16 vCPUs (AMD EPYC, Intel Xeon).", "HSE06 single point, 3 runs (168 atoms): 392 to 545 s each on 16 vCPUs (AMD EPYC)."]}